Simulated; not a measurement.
{"formula": "SmPdAs", "space_group": "P6_3mc", "property": "optical response and colour of a metal", "method": {"name": "r²SCAN", "program": "our DFT code", "known_error": "In our tests on 21 metals, its reflectance near 633 nm missed the measured one by 4 percentage points in the median, but by 19 to 28 in copper, TiN and AuAl₂, and in an earlier test by 38 in VN."}, "notes": ["The spectrum is that of independent particles, without local fields or spin–orbit coupling. The free electrons' damping isn't calculated, but taken as 0.1 eV. The transitions between bands are smeared by 0.1 eV, and their lifetimes, which would smooth peaks and dips, are left out.", "A reflectance is a flat surface's at normal incidence, and the colour is that of its mirror reflection in daylight. They and ε are means over polarisations. The film is free-standing and has that mean ε, and the sunlight is AM1.5G. The sphere is far smaller than the wavelength, and a value for a range is a mean over photon energy. The dip is the lowest clear local minimum from 390 to 750 nm, and its place is only rough.", "The 4f electrons of Sm are held in the core, so every transition from or to them is missing.", "The lowest plasmon is taken as the first energy at which ε₁ rises through zero with an ε₂ under 2, or under 5 if that zero is sharp. The strongest peak of energy loss can lie far higher. Over 8 eV ε₁ often grazes zero, so the plasmon can be many eV wide, and another zero could have counted. Its energy hasn't been tested against measurement.", "The remaining notes are on the crystal's structure and ground state.", "Sm is calculated as trivalent, with its 4f electrons held in the core, so their moment and levels are left out. Its PAW file is pslibrary's, regenerated with an added f projector that was set by agreement with VASP."], "values": {"unscreened_plasma_energy_of_free_electrons_eV": 1.63, "least_unscreened_plasma_energy_over_polarisations_eV": 1.11, "polarisation_of_plasmon_and_onset": "across c", "lowest_plasmon_eV": 13.79, "interband_onset_eV": null, "reflectance_percent": {"450 nm": 39, "550 nm": 51, "633 nm": 53, "650 nm": 54}, "permittivity_at_633_nm": {"ε1": 6.4, "ε2": 21}, "dip_in_reflectance": {"wavelength_nm": 430, "reflectance_percent": 37}, "interband_ε2": {"0.5 eV": 12, "0.75 eV": 3.0, "1 eV": 2.0, "1.25 eV": 3.6, "1.5 eV": 29, "2 eV": 21, "3 eV": 10, "5 eV": 8.6}, "colour_CIELAB": {"L*": 77, "a*": -2, "b*": 11, "C*": 11}, "sunlight_absorbed_by_an_opaque_piece_percent": 52, "daylight_through_a_10_nm_film_percent": 23, "width_of_hyperbolic_range_eV": 0.0, "absorption_of_a_small_sphere_in_water_um2_per_um3": {"400 to 700 nm": 15, "700 to 1350 nm": 1.6}, "mean_interband_ε2_from_800_to_2500_nm": 6.8}, "structure": {"cell": {"a": 4.331, "c": 7.679}, "sites": [["Sm", "2a", 0, 0, 0], ["Pd", "2b", "1/3", "2/3", 0.2371], ["As", "2b", "1/3", "2/3", 0.7628]], "relaxed_in": "r²SCAN", "starting_structure": "a calculated one from the Materials Project"}, "ground_state": {"method": "r²SCAN", "program": "our DFT code", "energy_above_hull_meV_per_atom": 0, "magnetic_order_without_4f_moments": "none"}, "notes_on_the_results": {"notes": ["The free electrons' plasma energy is 1.63 eV (1.8 across c and 1.1 along c). The plasmon is given for light polarised across c, where the crystal conducts best. That polarisation's ε₁ first rises through zero at 0.25 eV, but with an ε₂ of 45 that is too damped to count as a plasmon. The lowest zero that is sharp, or has little loss, is the plasmon at 13.79 eV.", "Up to 8 eV, the mean ε₂ of the transitions between bands has local peaks of 38 at 1.6 eV, 13 at 3.7 eV and 8.2 at 7.0 eV. For light polarised across c, the ε₂ of the transitions between bands is already over 1 at 0.3 eV, the lowest energy that is looked at, so no onset is given. A clear window, in which it stays under 1 just above the plasmon, is looked for only where the plasmon lies under 5 eV.", "At 633 nm, by axis, ε is 12 + 22i across c and −4.9 + 21i along c. Depending on the polarisation, it reflects 50% across c and 59% along c, a contrast of 9 points.", "Between 0.5 and 5 eV, a small sphere of it in water absorbs with its most prominent peak at 2.72 eV, where its cross-section for each volume is 22 μm² per μm³ and ε is 1.2 + 9.0i for the polarisation that absorbs most. By 5 eV that cross-section has risen further, to 48. The sphere's plasmon needs ε₁ near −3.5 and a small ε₂.", "From 3.60 eV to 4.68 eV, ε₁ is negative for one polarisation and positive for another, and that is the widest of several such stretches. But to count as hyperbolic it has to be larger in size than ε₂ in both, and no such range is 0.05 eV wide. Within that stretch it comes nearest at 4.40 eV, where ε is 1.3 + 9.7i across c and −1.7 + 6.7i along c."]}, "run_times": {"this_property": ["Our DFT code, r²SCAN single point with independent-particle optics (6 atoms, 600 k-points, 57 empty bands): 20 min on 4 vCPUs (AMD EPYC)."]}}